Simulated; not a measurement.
{"formula": "ZnIrNbO6", "space_group": "P4_2nm", "property": "altermagnetism and spin splitting", "method": {"name": "r²SCAN", "program": "dft", "known_error": "Its classing of a given order agreed with a second analysis for all 137 antiferromagnets in our tests, so it is as sure as the calculated order and structure."}, "notes": ["The values leave out spin–orbit coupling.", "The remaining notes are on the crystal's structure and ground state.", "The magnetic orders were compared without spin–orbit coupling, which is strong on Ir, and can change which is lowest.", "r²SCAN can choose the wrong magnetic order, or give one to a crystal that really has none."], "caution": "The crystal's structure or ground state is in some doubt; see the notes after the results.", "structure": {"cell": {"a": 4.645, "c": 9.29}, "sites": [["Zn", "2a", 0, 0, 0], ["Ir", "2a", 0, 0, 0.3327], ["Nb", "2a", 0, 0, 0.6648], ["O", "4c", 0.1903, 0.1903, 0.4998], ["O", "4c", 0.1995, 0.1995, 0.1752], ["O", "4c", 0.2097, 0.2097, 0.8238]], "relaxed_in": "r²SCAN", "starting_structure": "a calculated one from the Alexandria database"}, "values": {"is_altermagnet": false, "largest_spin_moment_within_a_sphere_μB": 0.73, "best_other_order_less_best_altermagnet_meV_per_magnetic_atom": -31}, "ground_state": {"method": "r²SCAN", "program": "dft", "energy_above_hull_meV_per_atom": 80, "magnetic_order": "antiferromagnetic"}, "notes_on_the_results": {"notes": ["In the calculated order, spins are opposed in all of the Ir–Ir pairs at 4.64 Å and in half at 5.69 Å. The real crystal's pattern can be another.", "It isn't an altermagnet, since a translation takes one spin's atoms to the other's, which makes the two spins' bands the same at every k-point. Of the orders that were searched, the best altermagnet lies 31 meV per Ir higher. That compares the best order of each sort on the structure and k-points of the search's rougher runs, and so leaves out what each gains by relaxing.", "The remaining notes are on the crystal's structure and ground state.", "The ground state's band edges weren't searched for again with spin–orbit coupling, so its gap with that may be too wide.", "Without a U, the gap in r²SCAN of a compound with moments on an open d shell can be several times too narrow.", "By the formula's charges, its Ir has four 5d electrons, and in an octahedron spin–orbit coupling usually leaves such an ion with no moment (J = 0). So the real crystal may well have no moments on Ir, and no order of them. In our tests K₂OsBr₆ and Ba₂YIrO₆ kept their moments even with the coupling, though both are really non-magnetic (Warzanowski et al., doi:10.1103/PhysRevB.108.125120, 2023; and Hammerath et al., arXiv:1707.06027, 2017)."]}}